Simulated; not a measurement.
{"formula": "K2Ga2Sn", "space_group": "I4/mmm", "property": "orbital make-up of the electronic states", "method": {"name": "r²SCAN, with Löwdin's projections of the states", "program": "our DFT code", "known_error": "In our tests on 61 crystals, our DFT code and VASP agreed within 0.05 eV on a centre and 1 point on a share nine times in ten, but another choice of orbitals often changes a share by 10 to 60% of itself, and typically moves a centre by 0.1 eV, or by 0.3 for an early metal's d and 0.7 for a metal's p."}, "notes": ["Our DFT code projects the states on free atoms' orbitals, made orthogonal by Löwdin's method, and our own script averages over energy, so counts and shares are approximate.", "A shell's centre is the mean energy of the middle 80% of its filled states, over all its element's atoms, and its marks are the means around their 10% and 90% points. Its count includes its share of the bonds, so a formally empty shell has one too.", "Energies are from the Fermi level, and states are counted down to −17 eV. A shell may have gaps between its marks, so its centre is a mean and needn't be a level. Weight in a distant band can pull a mark far out, and the centre too.", "Densities of states are of both spins, and are converged to about 5%, except beside narrow peaks and in dips. Those at the Fermi level are averaged over about 0.1 eV, so beside a steep edge they take in its tail.", "The empty d shell of K isn't projected on, though those of Ca, Sr and Ba are. So the other atoms' figures take in part of that weight, and can read up to about a fifth higher than they would beside one of those three.", "The rest of the states lies in shells that aren't named, such as most elements' outer s, or in no orbital, as between the atoms. Most metals' empty p shells aren't projected on, so their neighbours' counts and shares take in part of that weight.", "These states are calculated without spin–orbit coupling, which would split Sn 5p."], "values": {"filled_shells": {"K 3p": {"electrons_per_atom": 6.0, "centre_eV": -16.11, "lower_mark_eV": -16.3, "upper_mark_eV": -16.0}, "Ga 4s": {"electrons_per_atom": 1.1, "centre_eV": -6.93, "lower_mark_eV": -10.6, "upper_mark_eV": -2.9}, "Ga 4p": {"electrons_per_atom": 2.2, "centre_eV": -3.68, "lower_mark_eV": -8.6, "upper_mark_eV": -1.4}, "Sn 5s": {"electrons_per_atom": 1.5, "centre_eV": -7.0, "lower_mark_eV": -9.7, "upper_mark_eV": -4.3}, "Sn 5p": {"electrons_per_atom": 3.0, "centre_eV": -2.28, "lower_mark_eV": -6.0, "upper_mark_eV": -0.5}}, "states_at_the_fermi_level_per_eV_per_atom": 0.25, "mean_states_per_eV_per_atom_in_ranges_from_the_fermi_level": {"−1.5 to 0 eV": 0.19, "−0.3 to 0 eV": 0.27, "0 to 0.3 eV": 0.48, "0 to 1.5 eV": 0.47}, "shares_at_the_fermi_level_percent": {"Sn 5p": 56, "Ga 4p": 15, "Ga 4s": 7, "Sn 5s": 2, "the rest": 19}, "states_at_the_fermi_level_per_eV_per_atom_of_its_element": {"Ga 4s": 0.046, "Ga 4p": 0.094, "Sn 5s": 0.03, "Sn 5p": 0.7}}, "structure": {"cell": {"a": 6.059, "c": 17.219}, "sites": [["K", "4d", 0, 0.5, 0.25], ["K", "4e", 0, 0, 0.4008], ["Ga", "8i", 0.2965, 0, 0], ["Sn", "4e", 0, 0, 0.1339]], "relaxed_in": "r²SCAN", "starting_structure": "a calculated one, made by putting other elements into a structure from the Materials Project or the Crystallography Open Database and relaxing it with the learned potential PET-OMat"}, "ground_state": {"method": "r²SCAN", "program": "our DFT code", "energy_above_hull_meV_per_atom": 90, "magnetic_order": "none"}, "notes_on_the_results": {"notes": ["Within 1.5 eV of the Fermi level the density of states, per eV and atom and averaged over about 0.1 eV, is highest (0.60) at +0.25 eV. Within 1.5 eV of the Fermi level it is lowest (0.013) at −0.75 eV."]}, "run_times": {"this_property": ["Our DFT code, r²SCAN single point with density of states (10 atoms, 6×6×6 k-mesh, 12×12×12 k-mesh for the density of states): 41 s on 16 vCPUs (Intel Xeon)."]}}